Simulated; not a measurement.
{"formula": "RuIrPdPt", "space_group": "P4mm", "property": "plasma frequency and Fermi velocity", "method": {"name": "r²SCAN", "program": "The DFT code and BoltzTraP2 26.3.1", "known_error": "In our tests on 28 metals, its plasma frequencies missed the measured ones by 13% in the median and were mostly too high, most of all in the magnets Fe and FeSn, at 1.7 and 2.6 times the measured."}, "notes": ["BoltzTraP2 interpolated the bands from 315 irreducible k-points. The sums over the Fermi surface are at 300 K, without spin–orbit coupling. The plasma frequency is Drude's, unscreened. All electrons are taken to have one mean free path λ, which isn't calculated. Correlations that make electrons heavier are left out."], "structure": {"cell": {"a": 2.722, "c": 7.804}, "sites": [["Ru", "1a", 0, 0, 0], ["Ir", "1b", 0.5, 0.5, 0.2267], ["Pd", "1a", 0, 0, 0.4844], ["Pt", "1b", 0.5, 0.5, 0.75]], "relaxed_in": "r²SCAN", "starting_structure": "a calculated one from the Alexandria database"}, "values": {"plasma_frequency_eV": 6.72, "rms_fermi_velocity_1e5_m_per_s": 5.33, "resistivity_times_mean_free_path_1e-16_ohm_m2": 6.16, "lowest_plasma_frequency_eV": 5.2, "highest_plasma_frequency_eV": 7.37, "resistivity_times_mean_free_path_along_best_axis_1e-16_ohm_m2": 5.04, "resistivity_times_mean_free_path_along_worst_axis_1e-16_ohm_m2": 11.1}, "ground_state": {"method": "r²SCAN", "program": "dft", "energy_above_hull_meV_per_atom": 17, "magnetic_order": "none"}, "notes_on_the_results": {"notes": ["The plasma frequency is 7.37 eV in the ab plane and 5.20 along c, with a root mean square of 6.72. On their own k-mesh, these sums have 0.88 states per eV and atom at the Fermi level.", "The resistivity times λ is 5.04 × 10⁻¹⁶ Ω m² in the ab plane and 11.1 along c, with a harmonic mean of 6.16."]}, "run_times": {"this_property": ["r²SCAN single point with band energies, 3 runs (4 atoms, 726 k-points): from 14 s (bands at 126 k-points) to 25 s (bands at 315 k-points) on 4 vCPUs (Intel Xeon), summing to 62 s.", "BoltzTraP2, band interpolation and Boltzmann transport, 2 runs (4 atoms, 9 bands): 15 s (315 irreducible k-points) and 18 s (126 irreducible k-points) on 4 vCPUs (AMD EPYC).", "Together these used 6.3 vCPU-minutes."]}}